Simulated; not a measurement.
{"formula": "La2Ag2Sn", "space_group": "P4/mbm", "property": "plasma frequency and Fermi velocity", "method": {"name": "r²SCAN", "program": "The DFT code and BoltzTraP2 26.3.1", "known_error": "In our tests on 28 metals, its plasma frequencies missed the measured ones by 13% in the median and were mostly too high, most of all in the magnets Fe and FeSn, at 1.7 and 2.6 times the measured."}, "notes": ["BoltzTraP2 interpolated the bands from 1305 irreducible k-points. The sums over the Fermi surface are at 300 K, without spin–orbit coupling. The plasma frequency is Drude's, unscreened. All electrons are taken to have one mean free path λ, which isn't calculated. Correlations that make electrons heavier are left out."], "structure": {"cell": {"a": 7.756, "c": 4.477}, "sites": [["La", "4g", 0.1787, 0.6787, 0], ["Ag", "4h", 0.3749, 0.8749, 0.5], ["Sn", "2b", 0, 0, 0.5]], "relaxed_in": "r²SCAN", "starting_structure": "a calculated one from the Alexandria database"}, "values": {"plasma_frequency_eV": 3.15, "rms_fermi_velocity_1e5_m_per_s": 4.15, "resistivity_times_mean_free_path_1e-16_ohm_m2": 21.6, "lowest_plasma_frequency_eV": 2.88, "highest_plasma_frequency_eV": 3.28, "resistivity_times_mean_free_path_along_best_axis_1e-16_ohm_m2": 20.2, "resistivity_times_mean_free_path_along_worst_axis_1e-16_ohm_m2": 25.0}, "ground_state": {"method": "r²SCAN", "program": "dft", "energy_above_hull_meV_per_atom": 87, "magnetic_order": "none"}, "notes_on_the_results": {"notes": ["The plasma frequency is 3.28 eV in the ab plane and 2.88 along c, with a root mean square of 3.15. On their own k-mesh, these sums have 0.59 states per eV and atom at the Fermi level.", "The resistivity times λ is 20.2 × 10⁻¹⁶ Ω m² in the ab plane and 25.0 along c, with a harmonic mean of 21.6."]}, "run_times": {"this_property": ["r²SCAN single point with band energies (10 atoms, 160 k-points, bands at 40 k-points): 33 s on 4 vCPUs (Intel Xeon).", "r²SCAN single point with band energies, 9 runs (10 atoms, 160 k-points): from 10 s (bands at 320 k-points) to 43 s (bands at 518 k-points) on 16 vCPUs, summing to 3.1 min.", "BoltzTraP2, band interpolation and Boltzmann transport, 5 runs (10 atoms): from 2 s (8 bands, 40 irreducible k-points) to 11 s (9 bands, 1,305 irreducible k-points) on 4 vCPUs (AMD EPYC), summing to 23 s.", "Together these used 53 vCPU-minutes."]}}